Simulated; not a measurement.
{"formula": "EuPSe3", "space_group": "P2_1/c", "property": "infrared spectrum", "method": {"name": "r²SCAN+rVV10, from the harmonic vibrations at Γ and the Born charges, with those charges from Berry phases, and with the electronic permittivity in HSE06", "program": "dft", "known_error": "In our tests of r²SCAN on 200 measured infrared and Raman lines of 41 crystals, half of the frequencies were within 1.6% and nine in ten within 7%, soft ones worst, but no intensity was compared with a measurement; none of those tests was on a magnet."}, "notes": ["In our tests HSE06's electronic permittivity was 5% below the measured one in MnO, but 20 and 51% above it in two compounds of Eu.", "By symmetry, the optical modes are 15Ag + 15Bg, seen in Raman spectra alone; and 14Au + 13Bu, seen in infrared spectra alone.", "Only a few kinds of bond are examined in naming a mode's motion, so it may also stretch others.", "The lines are at their harmonic, transverse frequencies. Stability away from Γ wasn't calculated. Intensities are areas, averaged over directions and for a mole of the formula as it's written. A relative one has the largest as 100, and is null where symmetry forbids the line. Brackets give the direction of the field that is absorbed. Only the main shares of the kinetic energy are given.", "The remaining notes are on the crystal's structure and ground state.", "r²SCAN can make the volume of a compound of divalent Eu 5% too small.", "r²SCAN puts europium's filled 4f states too high, so the real gap may be much wider than r²SCAN's.", "r²SCAN+rVV10 can choose the wrong magnetic order, or give one to a crystal that really has none."], "caution": "The crystal's structure or ground state is in some doubt; see the notes after the results.", "values": {"infrared_active_lines": 27, "strongest_line_cm-1": 438, "its_intensity_km_per_mol": 195, "total_intensity_km_per_mol": 683, "highest_polar_longitudinal_frequency_cm-1": 468, "lines": [{"frequency_cm-1": 51, "symmetry": "Bg", "relative_intensity": null, "raman_active": true, "kinetic_energy": "Eu 60%, Se 39%"}, {"frequency_cm-1": 53, "symmetry": "Ag", "relative_intensity": null, "raman_active": true, "kinetic_energy": "Eu 59%, Se 40%"}, {"frequency_cm-1": 56, "symmetry": "Bu (⊥ b)", "relative_intensity": 6, "raman_active": false, "kinetic_energy": "Se 51%, Eu 42%"}, {"frequency_cm-1": 57, "symmetry": "Au (∥ b)", "relative_intensity": 0, "raman_active": false, "kinetic_energy": "Se 49%, Eu 46%"}, {"frequency_cm-1": 59, "symmetry": "Ag", "relative_intensity": null, "raman_active": true, "kinetic_energy": "Eu 71%, Se 27%"}, {"frequency_cm-1": 60, "symmetry": "Au (∥ b)", "relative_intensity": 0, "raman_active": false, "kinetic_energy": "Eu 56%, Se 39%"}, {"frequency_cm-1": 65, "symmetry": "Bg", "relative_intensity": null, "raman_active": true, "kinetic_energy": "Se 54%, Eu 43%"}, {"frequency_cm-1": 65, "symmetry": "Ag", "relative_intensity": null, "raman_active": true, "kinetic_energy": "Eu 83%, Se 17%"}, {"frequency_cm-1": 75, "symmetry": "Bu (⊥ b)", "relative_intensity": 0, "raman_active": false, "kinetic_energy": "Se 85%"}, {"frequency_cm-1": 78, "symmetry": "Ag", "relative_intensity": null, "raman_active": true, "kinetic_energy": "Se 79%, Eu 19%", "motion": "turns P₂Se₆ groups"}, {"frequency_cm-1": 80, "symmetry": "Bg", "relative_intensity": null, "raman_active": true, "kinetic_energy": "Eu 62%, Se 37%", "motion": "stretches Eu–Se"}, {"frequency_cm-1": 84, "symmetry": "Au (∥ b)", "relative_intensity": 0, "raman_active": false, "kinetic_energy": "Se 71%, Eu 24%", "motion": "stretches Eu–Se"}, {"frequency_cm-1": 84, "symmetry": "Bg", "relative_intensity": null, "raman_active": true, "kinetic_energy": "Eu 69%, Se 29%", "motion": "stretches Eu–Se"}, {"frequency_cm-1": 86, "symmetry": "Bu (⊥ b)", "relative_intensity": 8, "raman_active": false, "kinetic_energy": "Eu 62%, Se 36%"}, {"frequency_cm-1": 86, "symmetry": "Au (∥ b)", "relative_intensity": 6, "raman_active": false, "kinetic_energy": "Se 50%, Eu 48%", "motion": "stretches Eu–Se"}, {"frequency_cm-1": 90, "symmetry": "Bu (⊥ b)", "relative_intensity": 18, "raman_active": false, "kinetic_energy": "Eu 48%, Se 43%", "motion": "stretches Eu–Se"}, {"frequency_cm-1": 94, "symmetry": "Au (∥ b)", "relative_intensity": 0, "raman_active": false, "kinetic_energy": "Se 69%, Eu 17%", "motion": "shifts P₂Se₆ groups"}, {"frequency_cm-1": 96, "symmetry": "Ag", "relative_intensity": null, "raman_active": true, "kinetic_energy": "Se 89%", "motion": "turns P₂Se₆ groups"}, {"frequency_cm-1": 99, "symmetry": "Bg", "relative_intensity": null, "raman_active": true, "kinetic_energy": "Se 97%", "motion": "turns P₂Se₆ groups"}, {"frequency_cm-1": 99, "symmetry": "Au (∥ b)", "relative_intensity": 11, "raman_active": false, "kinetic_energy": "Se 60%, Eu 32%", "motion": "stretches Eu–Se"}, {"frequency_cm-1": 101, "symmetry": "Bu (⊥ b)", "relative_intensity": 13, "raman_active": false, "kinetic_energy": "Se 66%, Eu 31%", "motion": "stretches Eu–Se"}, {"frequency_cm-1": 104, "symmetry": "Bg", "relative_intensity": null, "raman_active": true, "kinetic_energy": "Se 62%, Eu 35%", "motion": "turns P₂Se₆ groups"}, {"frequency_cm-1": 106, "symmetry": "Ag", "relative_intensity": null, "raman_active": true, "kinetic_energy": "Se 75%, Eu 22%", "motion": "stretches Eu–Se"}, {"frequency_cm-1": 112, "symmetry": "Au (∥ b)", "relative_intensity": 3, "raman_active": false, "kinetic_energy": "Se 79%, Eu 19%", "motion": "bends P₂Se₆ groups"}, {"frequency_cm-1": 115, "symmetry": "Bu (⊥ b)", "relative_intensity": 3, "raman_active": false, "kinetic_energy": "Se 87%", "motion": "bends P₂Se₆ groups"}, {"frequency_cm-1": 119, "symmetry": "Au (∥ b)", "relative_intensity": 0, "raman_active": false, "kinetic_energy": "Se 91%", "motion": "bends P₂Se₆ groups"}, {"frequency_cm-1": 120, "symmetry": "Bu (⊥ b)", "relative_intensity": 4, "raman_active": false, "kinetic_energy": "Se 91%", "motion": "bends P₂Se₆ groups"}, {"frequency_cm-1": 121, "symmetry": "Ag", "relative_intensity": null, "raman_active": true, "kinetic_energy": "Se 87%", "motion": "bends P₂Se₆ groups"}, {"frequency_cm-1": 123, "symmetry": "Bg", "relative_intensity": null, "raman_active": true, "kinetic_energy": "Se 87%", "motion": "bends P₂Se₆ groups"}, {"frequency_cm-1": 126, "symmetry": "Ag", "relative_intensity": null, "raman_active": true, "kinetic_energy": "Se 88%", "motion": "bends P₂Se₆ groups"}, {"frequency_cm-1": 128, "symmetry": "Bg", "relative_intensity": null, "raman_active": true, "kinetic_energy": "Se 94%", "motion": "bends P₂Se₆ groups"}, {"frequency_cm-1": 132, "symmetry": "Au (∥ b)", "relative_intensity": 2, "raman_active": false, "kinetic_energy": "Se 85%", "motion": "bends P₂Se₆ groups"}, {"frequency_cm-1": 136, "symmetry": "Ag", "relative_intensity": null, "raman_active": true, "kinetic_energy": "Se 90%", "motion": "bends P₂Se₆ groups"}, {"frequency_cm-1": 137, "symmetry": "Bg", "relative_intensity": null, "raman_active": true, "kinetic_energy": "Se 90%", "motion": "bends P₂Se₆ groups"}, {"frequency_cm-1": 139, "symmetry": "Bu (⊥ b)", "relative_intensity": 13, "raman_active": false, "kinetic_energy": "Se 89%", "motion": "bends P₂Se₆ groups"}, {"frequency_cm-1": 142, "symmetry": "Au (∥ b)", "relative_intensity": 0, "raman_active": false, "kinetic_energy": "Se 93%", "motion": "bends P₂Se₆ groups"}, {"frequency_cm-1": 147, "symmetry": "Bu (⊥ b)", "relative_intensity": 4, "raman_active": false, "kinetic_energy": "Se 85%", "motion": "bends P₂Se₆ groups"}, {"frequency_cm-1": 151, "symmetry": "Ag", "relative_intensity": null, "raman_active": true, "kinetic_energy": "Se 89%", "motion": "bends P₂Se₆ groups"}, {"frequency_cm-1": 153, "symmetry": "Bg", "relative_intensity": null, "raman_active": true, "kinetic_energy": "Se 91%", "motion": "bends P₂Se₆ groups"}, {"frequency_cm-1": 159, "symmetry": "Ag", "relative_intensity": null, "raman_active": true, "kinetic_energy": "Se 89%", "motion": "bends P₂Se₆ groups"}, {"frequency_cm-1": 160, "symmetry": "Bg", "relative_intensity": null, "raman_active": true, "kinetic_energy": "Se 90%", "motion": "bends P₂Se₆ groups"}, {"frequency_cm-1": 174, "symmetry": "Bu (⊥ b)", "relative_intensity": 3, "raman_active": false, "kinetic_energy": "Se 75%, P 24%", "motion": "bends P₂Se₆ groups"}, {"frequency_cm-1": 176, "symmetry": "Au (∥ b)", "relative_intensity": 8, "raman_active": false, "kinetic_energy": "Se 79%, P 19%", "motion": "bends P₂Se₆ groups"}, {"frequency_cm-1": 212, "symmetry": "Bg", "relative_intensity": null, "raman_active": true, "kinetic_energy": "Se 97%"}, {"frequency_cm-1": 215, "symmetry": "Ag", "relative_intensity": null, "raman_active": true, "kinetic_energy": "Se 97%"}, {"frequency_cm-1": 292, "symmetry": "Bu (⊥ b)", "relative_intensity": 16, "raman_active": false, "kinetic_energy": "P 57%, Se 43%", "motion": "stretches P–Se symmetrically"}, {"frequency_cm-1": 294, "symmetry": "Au (∥ b)", "relative_intensity": 16, "raman_active": false, "kinetic_energy": "P 60%, Se 40%", "motion": "stretches P–Se symmetrically"}, {"frequency_cm-1": 438, "symmetry": "Bu (⊥ b)", "relative_intensity": 100, "raman_active": false, "kinetic_energy": "P 81%, Se 19%", "motion": "stretches P–Se antisymmetrically"}, {"frequency_cm-1": 442, "symmetry": "Au (∥ b)", "relative_intensity": 10, "raman_active": false, "kinetic_energy": "P 80%, Se 19%", "motion": "stretches P–Se antisymmetrically"}, {"frequency_cm-1": 445, "symmetry": "Ag", "relative_intensity": null, "raman_active": true, "kinetic_energy": "P 85%", "motion": "stretches P–Se antisymmetrically"}, {"frequency_cm-1": 448, "symmetry": "Bg", "relative_intensity": null, "raman_active": true, "kinetic_energy": "P 85%", "motion": "stretches P–Se antisymmetrically"}, {"frequency_cm-1": 454, "symmetry": "Au (∥ b)", "relative_intensity": 46, "raman_active": false, "kinetic_energy": "P 81%, Se 19%", "motion": "stretches P–Se antisymmetrically"}, {"frequency_cm-1": 460, "symmetry": "Bu (⊥ b)", "relative_intensity": 60, "raman_active": false, "kinetic_energy": "P 82%, Se 18%", "motion": "stretches P–Se antisymmetrically"}, {"frequency_cm-1": 460, "symmetry": "Ag", "relative_intensity": null, "raman_active": true, "kinetic_energy": "P 86%", "motion": "stretches P–Se antisymmetrically"}, {"frequency_cm-1": 466, "symmetry": "Bg", "relative_intensity": null, "raman_active": true, "kinetic_energy": "P 91%", "motion": "stretches P–Se antisymmetrically"}, {"frequency_cm-1": 468, "symmetry": "Ag", "relative_intensity": null, "raman_active": true, "kinetic_energy": "P 96%"}, {"frequency_cm-1": 473, "symmetry": "Bg", "relative_intensity": null, "raman_active": true, "kinetic_energy": "P 91%", "motion": "stretches P–Se antisymmetrically"}]}, "structure": {"cell": {"a": 6.888, "b": 7.744, "c": 11.709, "beta": 124.41}, "sites": [["Eu", "4e", 0.2101, 0.1127, 0.2509], ["P", "4e", 0.1273, 0.6057, 0.0642], ["Se", "4e", 0.1036, 0.1928, 0.9438], ["Se", "4e", 0.2824, 0.6973, 0.9546], ["Se", "4e", 0.378, 0.0075, 0.7679]], "relaxed_in": "r²SCAN+rVV10", "starting_structure": "a measured one from the Crystallography Open Database"}, "ground_state": {"method": "r²SCAN+rVV10", "program": "dft", "energy_above_hull_meV_per_atom": 0, "magnetic_order": "ferromagnetic", "kind_of_order_is_decided_in_this_method": false}, "notes_on_the_results": {"notes": ["The Born charges, as means over directions and each element's atoms, are 2.34 for Eu, 1.81 for P and −1.39 for Se. A line's dipole needn't follow from the mean Born charges, since their principal values run from 1.01 to 2.32 for P and from −2.02 to −0.89 for Se.", "The remaining notes are on the crystal's structure and ground state.", "The magnetic order is undecided, since the lowest states are too close to rank with confidence."]}, "run_times": {"this_property": ["r²SCAN+rVV10 finite-difference Γ-point phonons with their ground state (20 atoms, 72 k-points, spin-polarised): 42 min on 16 vCPUs (Intel Xeon).", "r²SCAN+rVV10 single point with Berry-phase polarisation, 31 runs (20 atoms, 120 k-points, spin-polarised): 63 s to 8.8 min each on 16 vCPUs, summing to 93 min.", "HSE06 single point (20 atoms, 24 k-points, spin-polarised): 2.1 min on 16 vCPUs (Intel Xeon).", "HSE06 DFPT permittivity and Born charges with their ground state (20 atoms, 24 k-points, further k-points of its own for the field's response, spin-polarised): 37 min on 32 vCPUs (Intel Xeon).", "Together these used 56 vCPU-hours."]}}